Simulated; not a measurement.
{"formula": "Li2PHSe4", "space_group": "Pmn2_1", "property": "relaxed structure and formation energy", "method": {"name": "r²SCAN", "program": "dft", "known_error": "On compounds other than oxides and halides in our tests, it missed measured formation enthalpies by 0.06 eV per atom and volumes by 1.6% on average. Its competing phases and elements may have used any of our builds. Put on one zero, their energies agreed within 0.13 meV per atom in nine of ten, but about one magnetic run in fifty ended in another state."}, "notes": ["The hull is built from a list of measured and predicted phases of these elements, in the same method. Most of those were relaxed by a learned potential and then loosely by DFT, which in a few left the potential's cell as it was.", "A label such as Se1 counts that element's sites, in the structure's order.", "Our list of phases has no other structure of this formula, so none was compared.", "The gap in r²SCAN is typically 20 to 30% too narrow, by our tests."], "structure": {"cell": {"a": 8.789, "b": 6.661, "c": 6.483}, "sites": [["Li", "4b", 0.2366, 0.2037, 0], ["P", "2a", 0, 0.6841, 0.0296], ["H", "2a", 0, 0.4779, 0.6326], ["Se", "2a", 0, 0.3749, 0.1335], ["Se", "2a", 0, 0.6961, 0.6638], ["Se", "4b", 0.2128, 0.8311, 0.1106]], "relaxed_in": "r²SCAN", "before_relaxation": {"source": "a calculated one from the Alexandria database", "space_group": "Pmn2_1", "cell": {"a": 8.997, "b": 6.65, "c": 6.529}, "sites": [["Li", "4b", 0.2384, 0.2045, 0], ["P", "2a", 0, 0.6836, 0.0285], ["H", "2a", 0, 0.4834, 0.627], ["Se", "2a", 0, 0.3689, 0.1261], ["Se", "2a", 0, 0.7045, 0.6615], ["Se", "4b", 0.2111, 0.8285, 0.1106]]}}, "values": {"formation_energy_eV_per_atom": -0.583, "energy_above_hull_meV_per_atom": 65, "cohesive_energy_eV_per_atom": 2.96, "band_gap_eV": 1.67, "gap_is_direct": false, "least_direct_gap_eV": 1.94, "density_g_per_cm3": 3.17, "volume_Å3_per_atom": 23.72, "magnetic_order": "none", "dimensions_of_bonding": 3, "is_polar": true, "nearest_neighbours_Å": {"H–Se": 1.47, "P–Se": 2.17, "Li–Se": 2.52}, "neighbours": {"Li": "4 Se at 2.52 to 2.63 Å [LiSe₄ tetrahedron, angles 101 to 121°]", "P": "4 Se (1 at 2.17, 2 at 2.18 and 1 at 2.37 Å)", "H": "1 Se at 1.47 Å, facing 2 Se at 3.26 Å (Se–H···Se 129°, beyond van der Waals contact)", "Se1": "1 P at 2.17 Å and 2 Li at 2.52 Å", "Se2": "1 H at 1.47 Å, 1 P at 2.37 Å and 2 Li at 2.63 Å", "Se3": "1 P at 2.18 Å and 2 Li at 2.57 and 2.59 Å"}, "lowest_mixture_of_other_formulas": [{"formula": "Li4P2Se6", "space_group": "P-3m1", "share_of_atoms": 0.75, "formation_energy_eV_per_atom": -0.86, "structure_is_by_analogy": true}, {"formula": "H2Se", "space_group": "Pbcm", "share_of_atoms": 0.188, "formation_energy_eV_per_atom": -0.017, "structure_is_by_analogy": true}, {"formula": "Se", "share_of_atoms": 0.062}], "energy_above_that_mixture_meV_per_atom": 65}, "notes_on_the_results": {"notes": ["DFT reaches this structure both by itself and after a learned potential has taken the relaxation's first steps. No distortion of lower symmetry was looked for, except any that an order of spins or orbitals brings, so the crystal may be unstable against one.", "Through its 4 Se, Li shares corners with 4 Li (Li–Se–Li 110 to 123°) and 4 P. Through its 4 Se, P shares corners with 8 Li.", "The formation energy is relative to bcc Li, black P (measured enthalpies usually start from red P or else from white P, which lies higher), H₂ molecules and trigonal Se.", "No moments survive from a start with parallel spins.", "The band gap is indirect, from the zone-boundary point k = (0, 0.5, 0) to a point near k = (0, 0, 0.4). The least direct gap lies at a point near k = (0, 0, 0.33). Here k is in the reciprocal axes of the conventional cell."]}, "run_times": {"relaxation_and_ground_state": ["The learned potential PET-MAD, first guess at the structure, which DFT may not use (16 atoms): 19 s on 4 vCPUs (AMD EPYC).", "r²SCAN single point, 3 runs (16 atoms): from 11 s (24 k-points, spin-polarised) to 18 s (36 k-points, spin-polarised) on 4 vCPUs (AMD EPYC), summing to 41 s.", "r²SCAN relaxation (16 atoms, 36 k-points, 8 steps): 20 s on 16 vCPUs (Intel Xeon).", "r²SCAN relaxation (16 atoms, 3×3×3 k-mesh, 6 steps): 11 s on 4 vCPUs (AMD EPYC).", "r²SCAN single point with band energies (16 atoms, 24 k-points, bands at 66 k-points): 17 s on 16 vCPUs (Intel Xeon).", "r²SCAN single point with band energies (16 atoms, 24 k-points, bands at 29 k-points): 11 s on 4 vCPUs (AMD EPYC).", "Together these used 15 vCPU-minutes."]}}